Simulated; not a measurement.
{"material": "amorphous As₅₀In₁₀Ge₈Se₃₂", "nominal_atomic_percent": {"As": 50.0, "Ge": 8.0, "In": 10.0, "Se": 32.0}, "how_its_cells_were_made": "A learned potential (a NEP) cooled 6 melts of about 100 atoms (starting temperature 1200 K) at 0.7 K/ps, under 0.3 GPa, and another, PET-MAD, annealed them. VASP, in r²SCAN+rVV10 without spin, then relaxed each glass's atoms and volume at 0 K. The melts were cooled under a load, which was chosen to bring six trial glasses near their measured densities. So fast a quench leaves more disorder than a real glass has, and the composition may really crystallise or unmix.", "cell": "Number 2 of 6. One cell's values scatter about the glass's.", "atoms_in_the_cell": {"As": 50, "Ge": 8, "In": 10, "Se": 32}, "structure": {"method": "A learned potential's quench, last relaxed in r²SCAN+rVV10 by our DFT code.", "cubic_cell_side_angstrom": 13.914, "positions_angstrom": {"As": [[12.79, 11.99, 13.01], [4.85, 13.5, 13.11], [11.87, 6.12, 4.02], [2.4, 10.83, 0.28], [12.1, 9.37, 1.75], [10.61, 4.46, 12.89], [2.65, 0.35, 10.2], [7.07, 5.91, 8.16], [9.2, 9.15, 9.59], [5.46, 2.59, 10.44], [6.22, 7.79, 11.59], [11.35, 2.19, 11.85], [7.46, 10.3, 13.44], [5.45, 3.07, 1.42], [9.66, 7.84, 11.73], [4.09, 11.25, 12.32], [0.68, 8.57, 4.07], [6.97, 8.1, 9.23], [12.69, 8.84, 9.15], [8.7, 2.19, 7.97], [1.66, 13.77, 4.59], [9.9, 2.77, 1.88], [0.67, 7.45, 8.46], [7.17, 8.87, 1.58], [2.57, 0.32, 7.69], [7.84, 11.06, 10.46], [5.01, 0.76, 7.46], [3.71, 8.07, 11.21], [12.72, 1.53, 13.79], [0.18, 10.44, 2.63], [5.41, 2.64, 3.88], [11.87, 8.07, 5.7], [5.12, 0.21, 9.91], [2.82, 11.7, 3.91], [2.51, 7.42, 2.9], [7.16, 12.37, 8.47], [10.2, 5.62, 10.71], [10.69, 0.54, 0.75], [1.09, 7.08, 0.94], [13.0, 9.56, 13.34], [12.29, 6.77, 7.84], [1.22, 12.68, 13.02], [8.62, 3.74, 0.09], [9.32, 0.97, 12.65], [5.52, 3.15, 8.0], [7.93, 2.47, 10.36], [12.48, 6.95, 1.68], [9.24, 5.9, 6.93], [3.14, 2.12, 1.67], [2.16, 11.91, 10.87]], "Ge": [[0.74, 5.75, 10.22], [8.06, 5.5, 4.8], [7.96, 4.92, 10.23], [12.1, 8.17, 11.49], [1.43, 8.83, 13.03], [2.03, 9.93, 5.56], [5.65, 10.37, 5.89], [12.13, 2.11, 6.95]], "In": [[4.24, 8.78, 8.68], [13.05, 2.24, 3.67], [10.06, 12.16, 2.21], [6.37, 12.0, 2.73], [9.47, 13.23, 5.55], [9.83, 12.56, 11.43], [13.57, 12.63, 5.86], [2.62, 5.13, 13.8], [4.36, 4.92, 4.62], [1.74, 2.81, 7.71]], "Se": [[7.6, 3.15, 4.65], [0.67, 10.72, 7.29], [9.64, 6.24, 3.1], [10.79, 1.82, 5.02], [8.21, 13.9, 3.31], [1.91, 5.29, 3.86], [13.76, 3.58, 5.93], [8.34, 10.16, 3.23], [6.12, 6.83, 4.71], [2.16, 2.62, 13.45], [12.29, 11.96, 10.7], [3.85, 13.73, 1.4], [0.36, 0.28, 2.58], [9.53, 8.19, 6.23], [3.07, 5.71, 11.06], [8.01, 11.12, 6.6], [3.38, 8.1, 6.33], [4.83, 5.41, 1.25], [5.01, 9.82, 1.93], [10.81, 3.26, 8.56], [6.42, 5.45, 11.97], [6.99, 12.68, 0.07], [13.26, 6.12, 12.12], [11.39, 11.71, 4.61], [3.67, 4.58, 7.38], [12.27, 3.55, 1.52], [0.38, 3.45, 9.87], [13.05, 0.24, 7.98], [4.88, 12.58, 4.85], [9.47, 13.82, 8.19], [4.72, 11.27, 8.11], [9.76, 10.82, 13.67]]}}, "density": {"method": "The volume that VASP's r²SCAN+rVV10 gave after the learned potential's quench.", "known_error": "It was about 4% under the measured density in 32 chalcogenide glasses and films.", "g_per_cm3": 4.93}, "thermal_conductivity": {"method": "Calculated by the harmonic theory of Allen and Feldman, in r²SCAN+rVV10 without spin, by our plane-wave PAW DFT code. That relaxed the cell's atoms again at its volume, to 0.003 eV/Å, and found its force constants by perturbation theory, at 300 eV and Γ. They were interpolated to 4×4×4 wavevectors, with the long-ranged forces of the Born charges. A mode's diffusivity sums its couplings to the others by the heat flux, and we gave that sum's delta function a Gaussian's standard deviation of 0.43 meV, which is four spacings of the lower half of the modes. The modes have Bose–Einstein statistics, and the structure is frozen at every temperature. Anharmonicity, the long free paths of sound waves, any electrons' heat and a film's interfaces are left out.", "known_error": "It usually reads low, and it failed its check on changes. For about 35 chalcogenide glasses and films at room temperature, it gave a median of about 0.75 of the measured value, and 0.6 to 1.15 for eight in ten. Most bulk selenides read about 0.7, as did Ge₂Sb₂Te₅, the best-measured film, while one laboratory's films and two Te-rich glasses mostly read high. It followed the changes among bulk Ge–Ga–Se glasses, but among like tellurides it did worse than assuming none. Other temperatures are unchecked, and many such glasses soften or crystallise below 600 K.", "at_300_k_w_per_m_k": 0.173, "along_x_y_and_z_at_300_k_w_per_m_k": [0.184, 0.161, 0.176], "by_temperature_w_per_m_k": {"100 K": 0.156, "150 K": 0.166, "200 K": 0.17, "250 K": 0.172, "300 K": 0.173, "400 K": 0.175, "500 K": 0.175, "600 K": 0.176}}, "dielectric_response": {"method": "Perturbation theory in r²SCAN+rVV10 by our DFT code, on one shifted k-point, with the ions' part from the harmonic modes at Γ. One soft mode can dominate that part in a cell.", "known_error": "These weren't checked against measurements, and defect levels in a quenched cell's gap can inflate them. In 99 chalcogenide cells the electronic constant was a median 6% above that of a method in VASP, and the static one 9%. In this cell, the program warned that the k-points may be too few for this response.", "electronic_dielectric_constant": 12.0, "static_dielectric_constant": 17.1, "mean_born_charges_e": {"As": 0.18, "Ge": 2.08, "In": 3.05, "Se": -1.75}}, "run_times": ["r²SCAN+rVV10 relaxation, perturbation theory with a field and Allen–Feldman sums in our DFT code (100 atoms): 1,012 s on 16 vCPUs (AMD EPYC)."]}